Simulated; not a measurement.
{"material": "In₀.₁₂₅Ga₀.₈₇₅P₀.₉₃₇₅Sb₀.₀₆₂₅/Ge on GaAs(110)", "family": "junctions between semiconductors of different families", "design": {"substrate": "GaAs", "face": "110", "first": "In0.125Ga0.875P0.9375Sb0.0625", "second": "Ge"}, "junction": "In₀.₁₂₅Ga₀.₈₇₅P₀.₉₃₇₅Sb₀.₀₆₂₅/Ge on GaAs(110)", "substrate": "GaAs", "face": "110", "method": "VASP. Each layer is strained to the substrate's lattice and relaxed in r²SCAN+rVV10. Its band edges are HSE06's, plus the shift that spin–orbit coupling gives the valence edge in r²SCAN. A superlattice of the two, relaxed in r²SCAN, lines them up. An alloy's conduction edge is the centre of its lowest unfolded valley. Its valence edge comes from the centre of its cell's three top levels, split again by the standard three-band formula, with its parents' calculated splitting under this strain and the cell's own strength of spin–orbit coupling.", "check_against_measurements": {"summary": "Against 14 measured junctions between families, the barrier for holes missed by 0.38 eV on average and by up to 0.75. Ten have germanium or its tin alloy as one side, six of them from one laboratory, and all ten steps came out too large in size. Only two join a III–V to a II–VI, and both came out about 0.2 eV too small. The other two, with silicon and copper chloride, came out 0.6 eV too small, and silicon-rich layers were left out of these rules after that was seen. Ten were measured on (001), where the offset depends on the interface's make-up, and all were calculated on (110). Barriers for electrons missed by 0.34 on average, their changes were no better than predicting none, and the gaps weren't scored.", "properties": {"barrier for holes": {"bar": "missed, with values 0.38 eV off on average against a bar of 0.34, though its error in a change is 0.17 where predicting no change has 0.49", "least_change_taken_as_resolved": "0.65 eV"}}, "failed": {"barrier for electrons": "an error in a change of 0.34 eV, against a bar of 0.17 and 0.33 for predicting no change"}}, "limits": "The atoms are at rest and the interfaces abrupt. Each layer is taken as coherent and uniform, whether or not it could be grown so. This method's gaps are mostly too small, by up to about 0.3 eV in cubic III–V compounds, 0.5 in cubic II–VI ones and 0.9 in ZnO, so it can close a narrow gap that is really open. Real interfaces between families mix and dope each other, which is left out. Against the centre of the top levels in cells of 256 atoms, in r²SCAN without spin–orbit coupling, an alloy's valence edge was mostly within 0.04 eV, but up to 0.12 too low in alloys of very unlike anions, whose highest, partly localised level lay up to 0.18 above it. The small cell also mixes the valleys, so the conduction edge can lie 0.3 eV above the cell's lowest level, and is then uncertain by about 0.1.", "definition": "A barrier is the step in energy that a carrier meets in passing from the first layer into the second, as the mean of the superlattice's two interfaces. For electrons it is the second layer's conduction edge less the first's, and for holes the first layer's valence edge less the second's.", "barriers_eV": {"HSE06": {"electrons": -0.253, "holes": -0.704}, "HSE06 with spin–orbit coupling": {"electrons": -0.253, "holes": -0.773}}, "alignment_as_calculated": "of type I, with both carriers in the second layer, though its smaller barrier is near enough to zero for the method's error to change the type", "first_layer": {"material": "In0.125Ga0.875P0.9375Sb0.0625", "cell": "one special quasirandom structure of 32 atoms", "unstrained_a_by_Vegards_law_A": 5.533, "mean_strain_in_plane_percent": 2.13, "strain_along_growth_axis_percent": -1.04, "mean_tensile_stress_in_plane_GPa": 3.7, "mean_bond_lengths_A": {"Ga–P": 2.396, "Ga–Sb": 2.575, "In–P": 2.528}, "band_gap_eV": {"HSE06": 1.763, "HSE06 with spin–orbit coupling": 1.737}, "HSE06_valleys_above_conduction_edge_eV": {"L": [0.01, 0.0, 0.29, 0.33], "Γ": [0.01], "X": [0.21, 0.22, 0.16], "Δ": [0.17, 0.17, 0.18]}, "splitting_of_top_two_valence_bands_from_its_parents_under_this_strain_eV": 0.187, "small_cells_own_highest_level_above_the_valence_edge_eV": 0.032, "structure_before_relaxing": {"cell_A": [[7.992, 0.0, 0.0], [0.0, 11.302, 0.0], [0.0, 0.0, 7.726]], "symbols": ["Ga", "P", "Ga", "P", "Ga", "P", "In", "P", "In", "P", "Ga", "P", "Ga", "P", "Ga", "Sb", "Ga", "P", "Ga", "P", "Ga", "P", "Ga", "P", "Ga", "P", "Ga", "P", "Ga", "P", "Ga", "P"], "positions_A": [[0.0, 0.0, 0.966], [0.0, 1.413, 2.897], [1.998, 2.826, 2.897], [1.998, 4.238, 0.966], [0.0, 0.0, 4.829], [0.0, 1.413, 6.761], [1.998, 2.826, 6.761], [1.998, 4.238, 4.829], [0.0, 5.651, 0.966], [0.0, 7.064, 2.897], [1.998, 8.476, 2.897], [1.998, 9.889, 0.966], [0.0, 5.651, 4.829], [0.0, 7.064, 6.761], [1.998, 8.476, 6.761], [1.998, 9.889, 4.829], [3.996, 0.0, 0.966], [3.996, 1.413, 2.897], [5.994, 2.826, 2.897], [5.994, 4.238, 0.966], [3.996, 0.0, 4.829], [3.996, 1.413, 6.761], [5.994, 2.826, 6.761], [5.994, 4.238, 4.829], [3.996, 5.651, 0.966], [3.996, 7.064, 2.897], [5.994, 8.476, 2.897], [5.994, 9.889, 0.966], [3.996, 5.651, 4.829], [3.996, 7.064, 6.761], [5.994, 8.476, 6.761], [5.994, 9.889, 4.829]]}, "structure_after_relaxing": {"cell_A": [[7.992, 0.0, 0.0], [0.0, 11.302, 0.0], [0.0, 0.0, 7.743]], "symbols": ["Ga", "P", "Ga", "P", "Ga", "P", "In", "P", "In", "P", "Ga", "P", "Ga", "P", "Ga", "Sb", "Ga", "P", "Ga", "P", "Ga", "P", "Ga", "P", "Ga", "P", "Ga", "P", "Ga", "P", "Ga", "P"], "positions_A": [[-0.026, -0.034, 0.985], [-0.024, 1.461, 2.882], [2.017, 2.81, 2.923], [2.102, 4.243, 1.053], [-0.151, 0.079, 4.822], [-0.121, 1.377, 6.797], [2.013, 2.777, 6.75], [1.993, 4.337, 4.754], [-0.031, 5.611, 0.98], [-0.031, 7.145, 2.966], [2.013, 8.385, 2.803], [1.996, 9.886, 0.969], [-0.016, 5.677, 4.823], [-0.022, 7.123, 6.711], [2.011, 8.38, 6.878], [2.009, 9.94, 4.842], [4.017, -0.041, 0.987], [4.02, 1.435, 2.898], [5.976, 2.826, 2.899], [5.898, 4.167, 0.966], [4.147, 0.071, 4.823], [4.115, 1.35, 6.787], [5.974, 2.818, 6.781], [5.992, 4.252, 4.84], [4.038, 5.63, 0.984], [4.031, 7.063, 2.882], [5.982, 8.488, 2.91], [5.992, 9.877, 0.982], [4.007, 5.665, 4.825], [4.017, 7.042, 6.799], [5.981, 8.492, 6.768], [5.983, 9.899, 4.824]]}}, "second_layer": {"material": "Ge", "cell": "four atoms", "unstrained_a_by_Vegards_law_A": 5.65, "mean_strain_in_plane_percent": 0.02, "strain_along_growth_axis_percent": 0.04, "mean_tensile_stress_in_plane_GPa": -0.0, "mean_bond_lengths_A": {"Ge–Ge": 2.447}, "band_gap_eV": {"HSE06": 0.806, "HSE06 with spin–orbit coupling": 0.711}, "HSE06_valleys_above_conduction_edge_eV": {"L": [0.0, 0.0, -0.0, -0.0], "Γ": [0.08], "Δ": [0.24, 0.24, 0.24], "X": [0.44, 0.44, 0.44]}, "r2SCAN_splitting_of_top_two_valence_bands_eV": 0.002, "structure_before_relaxing": {"cell_A": [[3.996, 0.0, 0.0], [0.0, 5.651, 0.0], [0.0, 0.0, 3.995]], "symbols": ["Ge", "Ge", "Ge", "Ge"], "positions_A": [[0.0, 0.0, 0.999], [0.0, 1.413, 2.996], [1.998, 2.826, 2.996], [1.998, 4.238, 0.999]]}, "structure_after_relaxing": {"cell_A": [[3.996, 0.0, 0.0], [0.0, 5.651, 0.0], [0.0, 0.0, 3.997]], "symbols": ["Ge", "Ge", "Ge", "Ge"], "positions_A": [[0.0, 0.0, 0.999], [-0.0, 1.413, 2.998], [1.998, 2.826, 2.998], [1.998, 4.238, 0.999]]}}, "superlattice_before_relaxing": {"cell_A": [[7.992, 0.0, 0.0], [0.0, 11.302, 0.0], [0.0, 0.0, 31.474]], "symbols": ["Ga", "P", "Ga", "P", "Ga", "P", "In", "P", "In", "P", "Ga", "P", "Ga", "P", "Ga", "Sb", "Ga", "P", "Ga", "P", "Ga", "P", "Ga", "P", "Ga", "P", "Ga", "P", "Ga", "P", "Ga", "P", "Ga", "P", "Ga", "P", "Ga", "P", "In", "P", "In", "P", "Ga", "P", "Ga", "P", "Ga", "Sb", "Ga", "P", "Ga", "P", "Ga", "P", "Ga", "P", "Ga", "P", "Ga", "P", "Ga", "P", "Ga", "P", "Ge", "Ge", "Ge", "Ge", "Ge", "Ge", "Ge", "Ge", "Ge", "Ge", "Ge", "Ge", "Ge", "Ge", "Ge", "Ge", "Ge", "Ge", "Ge", "Ge", "Ge", "Ge", "Ge", "Ge", "Ge", "Ge", "Ge", "Ge", "Ge", "Ge", "Ge", "Ge", "Ge", "Ge", "Ge", "Ge", "Ge", "Ge", "Ge", "Ge", "Ge", "Ge", "Ge", "Ge", "Ge", "Ge", "Ge", "Ge", "Ge", "Ge", "Ge", "Ge", "Ge", "Ge", "Ge", "Ge", "Ge", "Ge", "Ge", "Ge", "Ge", "Ge", "Ge", "Ge"], "positions_A": [[7.966, 11.268, 0.985], [7.968, 1.461, 2.882], [2.017, 2.81, 2.923], [2.102, 4.243, 1.053], [7.841, 0.079, 4.822], [7.87, 1.377, 6.797], [2.013, 2.777, 6.75], [1.993, 4.337, 4.754], [7.961, 5.611, 0.98], [7.961, 7.145, 2.966], [2.013, 8.385, 2.803], [1.996, 9.886, 0.969], [7.976, 5.677, 4.823], [7.97, 7.123, 6.711], [2.011, 8.38, 6.878], [2.009, 9.94, 4.842], [4.017, 11.261, 0.987], [4.02, 1.435, 2.898], [5.976, 2.826, 2.899], [5.898, 4.167, 0.966], [4.147, 0.071, 4.823], [4.115, 1.35, 6.787], [5.974, 2.818, 6.781], [5.992, 4.252, 4.84], [4.038, 5.63, 0.984], [4.031, 7.063, 2.882], [5.982, 8.488, 2.91], [5.992, 9.877, 0.982], [4.007, 5.665, 4.825], [4.017, 7.042, 6.799], [5.981, 8.492, 6.768], [5.983, 9.899, 4.824], [7.966, 11.268, 8.728], [7.968, 1.461, 10.625], [2.017, 2.81, 10.666], [2.102, 4.243, 8.796], [7.841, 0.079, 12.565], [7.87, 1.377, 14.54], [2.013, 2.777, 14.493], [1.993, 4.337, 12.497], [7.961, 5.611, 8.723], [7.961, 7.145, 10.709], [2.013, 8.385, 10.546], [1.996, 9.886, 8.712], [7.976, 5.677, 12.566], [7.97, 7.123, 14.454], [2.011, 8.38, 14.622], [2.009, 9.94, 12.585], [4.017, 11.261, 8.73], [4.02, 1.435, 10.641], [5.976, 2.826, 10.642], [5.898, 4.167, 8.709], [4.147, 0.071, 12.566], [4.115, 1.35, 14.53], [5.974, 2.818, 14.524], [5.992, 4.252, 12.583], [4.038, 5.63, 8.727], [4.031, 7.063, 10.625], [5.982, 8.488, 10.653], [5.992, 9.877, 8.725], [4.007, 5.665, 12.568], [4.017, 7.042, 14.542], [5.981, 8.492, 14.511], [5.983, 9.899, 12.567], [0.0, 0.0, 16.485], [0.0, 1.413, 18.484], [1.998, 2.826, 18.484], [1.998, 4.238, 16.485], [0.0, 0.0, 20.482], [0.0, 1.413, 22.481], [1.998, 2.826, 22.481], [1.998, 4.238, 20.482], [0.0, 0.0, 24.479], [0.0, 1.413, 26.478], [1.998, 2.826, 26.478], [1.998, 4.238, 24.479], [0.0, 0.0, 28.476], [0.0, 1.413, 30.474], [1.998, 2.826, 30.474], [1.998, 4.238, 28.476], [0.0, 5.651, 16.485], [0.0, 7.064, 18.484], [1.998, 8.477, 18.484], [1.998, 9.889, 16.485], [0.0, 5.651, 20.482], [0.0, 7.064, 22.481], [1.998, 8.477, 22.481], [1.998, 9.889, 20.482], [0.0, 5.651, 24.479], [0.0, 7.064, 26.478], [1.998, 8.477, 26.478], [1.998, 9.889, 24.479], [0.0, 5.651, 28.476], [0.0, 7.064, 30.474], [1.998, 8.477, 30.474], [1.998, 9.889, 28.476], [3.996, 0.0, 16.485], [3.996, 1.413, 18.484], [5.994, 2.826, 18.484], [5.994, 4.238, 16.485], [3.996, 0.0, 20.482], [3.996, 1.413, 22.481], [5.994, 2.826, 22.481], [5.994, 4.238, 20.482], [3.996, 0.0, 24.479], [3.996, 1.413, 26.478], [5.994, 2.826, 26.478], [5.994, 4.238, 24.479], [3.996, 0.0, 28.476], [3.996, 1.413, 30.474], [5.994, 2.826, 30.474], [5.994, 4.238, 28.476], [3.996, 5.651, 16.485], [3.996, 7.064, 18.484], [5.994, 8.477, 18.484], [5.994, 9.889, 16.485], [3.996, 5.651, 20.482], [3.996, 7.064, 22.481], [5.994, 8.477, 22.481], [5.994, 9.889, 20.482], [3.996, 5.651, 24.479], [3.996, 7.064, 26.478], [5.994, 8.477, 26.478], [5.994, 9.889, 24.479], [3.996, 5.651, 28.476], [3.996, 7.064, 30.474], [5.994, 8.477, 30.474], [5.994, 9.889, 28.476]]}, "superlattice_after_relaxing": {"cell_A": [[7.992, 0.0, 0.0], [0.0, 11.302, 0.0], [0.0, 0.0, 31.474]], "symbols": ["Ga", "P", "Ga", "P", "Ga", "P", "In", "P", "In", "P", "Ga", "P", "Ga", "P", "Ga", "Sb", "Ga", "P", "Ga", "P", "Ga", "P", "Ga", "P", "Ga", "P", "Ga", "P", "Ga", "P", "Ga", "P", "Ga", "P", "Ga", "P", "Ga", "P", "In", "P", "In", "P", "Ga", "P", "Ga", "P", "Ga", "Sb", "Ga", "P", "Ga", "P", "Ga", "P", "Ga", "P", "Ga", "P", "Ga", "P", "Ga", "P", "Ga", "P", "Ge", "Ge", "Ge", "Ge", "Ge", "Ge", "Ge", "Ge", "Ge", "Ge", "Ge", "Ge", "Ge", "Ge", "Ge", "Ge", "Ge", "Ge", "Ge", "Ge", "Ge", "Ge", "Ge", "Ge", "Ge", "Ge", "Ge", "Ge", "Ge", "Ge", "Ge", "Ge", "Ge", "Ge", "Ge", "Ge", "Ge", "Ge", "Ge", "Ge", "Ge", "Ge", "Ge", "Ge", "Ge", "Ge", "Ge", "Ge", "Ge", "Ge", "Ge", "Ge", "Ge", "Ge", "Ge", "Ge", "Ge", "Ge", "Ge", "Ge", "Ge", "Ge", "Ge", "Ge"], "positions_A": [[7.991, 11.228, 1.016], [7.962, 1.372, 2.928], [2.013, 2.694, 2.906], [2.091, 4.097, 0.993], [7.837, -0.023, 4.841], [7.872, 1.282, 6.804], [2.012, 2.684, 6.718], [1.993, 4.248, 4.718], [7.987, 5.548, 0.939], [7.959, 7.03, 2.971], [2.009, 8.258, 2.77], [1.997, 9.83, 0.98], [7.974, 5.582, 4.834], [7.973, 7.024, 6.726], [2.012, 8.287, 6.857], [2.008, 9.84, 4.804], [3.994, 11.225, 1.012], [4.025, 1.349, 2.939], [5.977, 2.734, 2.902], [5.9, 4.11, 0.978], [4.151, -0.029, 4.842], [4.114, 1.255, 6.798], [5.975, 2.723, 6.773], [5.991, 4.163, 4.838], [4.003, 5.546, 0.978], [4.025, 6.95, 2.896], [5.981, 8.38, 2.895], [5.993, 9.855, 1.016], [4.007, 5.57, 4.837], [4.016, 6.947, 6.802], [5.983, 8.388, 6.759], [5.983, 9.793, 4.815], [7.969, 11.169, 8.725], [7.971, 1.361, 10.614], [2.021, 2.706, 10.636], [2.104, 4.145, 8.77], [7.842, -0.029, 12.545], [7.87, 1.337, 14.478], [1.996, 2.761, 14.502], [1.997, 4.236, 12.448], [7.966, 5.521, 8.75], [7.967, 7.06, 10.743], [2.017, 8.302, 10.541], [1.997, 9.79, 8.696], [7.98, 5.554, 12.58], [7.97, 6.969, 14.518], [1.996, 8.262, 14.649], [2.006, 9.833, 12.603], [4.017, 11.16, 8.732], [4.021, 1.326, 10.643], [5.976, 2.72, 10.615], [5.9, 4.076, 8.697], [4.151, -0.031, 12.58], [4.119, 1.348, 14.495], [5.998, 2.808, 14.514], [5.994, 4.157, 12.533], [4.035, 5.536, 8.726], [4.031, 6.975, 10.619], [5.983, 8.394, 10.633], [5.995, 9.779, 8.708], [4.008, 5.55, 12.541], [4.017, 6.973, 14.488], [5.995, 8.395, 14.493], [5.989, 9.794, 12.543], [-0.022, 0.027, 16.447], [0.004, 1.504, 18.436], [1.999, 2.935, 18.506], [1.997, 4.357, 16.532], [0.004, 0.108, 20.464], [-0.001, 1.515, 22.474], [1.998, 2.927, 22.512], [1.997, 4.327, 20.512], [-0.001, 0.101, 24.479], [-0.002, 1.516, 26.482], [1.993, 2.938, 26.51], [1.996, 4.343, 24.504], [-0.001, 0.113, 28.487], [0.005, 1.432, 30.548], [2.018, 2.844, 30.482], [1.998, 4.346, 28.524], [-0.029, 5.724, 16.517], [-0.003, 7.193, 18.478], [1.998, 8.611, 18.519], [1.999, 9.908, 16.455], [0.0, 5.747, 20.459], [-0.003, 7.164, 22.458], [1.997, 8.575, 22.503], [1.998, 9.994, 20.52], [-0.003, 5.753, 24.453], [-0.003, 7.152, 26.448], [1.994, 8.567, 26.494], [1.998, 9.987, 24.5], [-0.004, 5.769, 28.458], [0.006, 7.195, 30.43], [2.02, 8.578, 30.453], [2.006, 10.008, 28.471], [4.018, 0.029, 16.454], [3.992, 1.503, 18.441], [5.993, 2.916, 18.486], [5.996, 4.274, 16.463], [3.99, 0.108, 20.464], [3.995, 1.515, 22.47], [5.992, 2.928, 22.494], [5.993, 4.329, 20.486], [3.995, 0.103, 24.473], [3.996, 1.531, 26.463], [5.997, 2.938, 26.504], [5.994, 4.341, 24.494], [3.996, 0.114, 28.446], [3.989, 1.392, 30.515], [5.972, 2.828, 30.483], [5.991, 4.338, 28.524], [4.026, 5.723, 16.497], [3.999, 7.19, 18.471], [5.993, 8.599, 18.512], [5.993, 9.884, 16.442], [3.994, 5.746, 20.461], [3.997, 7.161, 22.469], [5.992, 8.582, 22.494], [5.993, 10.007, 20.503], [3.996, 5.753, 24.476], [3.996, 7.157, 26.481], [5.995, 8.571, 26.506], [5.992, 9.987, 24.503], [3.998, 5.767, 28.496], [3.99, 7.103, 30.546], [5.973, 8.566, 30.495], [5.985, 10.004, 28.5]]}, "run_times": ["r²SCAN+rVV10 relaxation of a strained layer in VASP, 2 runs (4 to 32 atoms): 121 to 1,792 s each on 16 vCPUs (AMD EPYC, Intel Xeon).", "r²SCAN and HSE06 levels of a strained layer in VASP, 2 runs (4 to 32 atoms): 413 to 1,729 s each on 16 vCPUs (AMD EPYC).", "r²SCAN levels of a strained layer, without and with spin–orbit coupling, in VASP, 2 runs (4 to 32 atoms): 45 to 619 s each on 16 vCPUs (AMD EPYC, Intel Xeon).", "r²SCAN relaxation of the superlattice in VASP (128 atoms): 1,864 s on 60 vCPUs (Intel Xeon)."]}